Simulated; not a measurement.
{"material": "amorphous Si₅₂Y₂₈B₂₀ oxynitride with 48% N", "nominal_atomic_percent": {"B": 8.27, "N": 28.16, "O": 30.51, "Si": 21.49, "Y": 11.57}, "how_its_cells_were_made": "The learned potential PET-MAD-S 1.6 cooled 6 melts of about 98 atoms (starting temperature 4000 to 4400 K) at 110 to 120 K/ps, with its pressure corrected to DFT's, to 45% of their starting temperature, and then to 300 K in a few ps. VASP, in r²SCAN+rVV10 without spin, then relaxed each glass's atoms and volume at 0 K. Springs kept the hot anions from pairing. So fast a quench leaves more disorder than a real glass has, and the composition may really crystallise or unmix.", "caution": "Some of these results are doubtful; see the notes after them.", "cell": "Number 3 of 6. One cell's values scatter about the glass's.", "atoms_in_the_cell": {"B": 9, "N": 28, "O": 30, "Si": 21, "Y": 11}, "structure": {"method": "A learned potential's quench, last relaxed in r²SCAN+rVV10 by our DFT code.", "cubic_cell_side_angstrom": 10.777, "positions_angstrom": {"B": [[3.69, 7.33, 9.21], [1.69, 3.18, 2.76], [7.53, 2.35, 8.7], [9.68, 10.68, 0.11], [2.95, 7.56, 4.89], [4.36, 9.59, 3.98], [8.49, 5.24, 1.77], [6.82, 6.66, 6.08], [8.07, 5.91, 8.0]], "N": [[3.9, 5.87, 8.88], [8.38, 1.18, 4.0], [2.92, 8.0, 6.39], [1.93, 2.02, 1.96], [2.22, 1.45, 9.95], [10.64, 10.65, 3.7], [9.43, 6.23, 8.3], [2.55, 8.08, 9.05], [0.56, 3.31, 3.62], [9.79, 3.89, 6.83], [3.39, 10.59, 4.35], [7.4, 3.57, 4.87], [4.36, 8.18, 4.51], [7.68, 5.64, 6.64], [4.29, 3.07, 0.52], [7.0, 6.02, 8.97], [0.19, 8.53, 2.16], [0.49, 2.19, 8.34], [8.78, 9.81, 5.83], [5.05, 7.87, 9.33], [2.79, 0.76, 7.19], [6.5, 2.81, 9.36], [7.25, 7.51, 5.03], [10.39, 10.69, 9.76], [8.44, 1.7, 7.94], [9.05, 10.62, 1.29], [5.54, 6.87, 6.73], [1.37, 5.78, 7.65]], "O": [[2.31, 7.06, 1.15], [7.57, 9.02, 9.02], [5.25, 9.6, 6.88], [7.48, 5.72, 2.53], [10.15, 7.8, 4.71], [0.56, 8.53, 7.29], [10.39, 2.26, 0.24], [1.86, 8.26, 4.16], [5.79, 1.83, 3.64], [5.76, 10.06, 10.66], [2.82, 6.14, 4.76], [5.9, 5.01, 0.34], [6.85, 2.73, 1.3], [1.94, 4.56, 10.06], [8.53, 5.5, 0.43], [0.57, 6.06, 3.12], [8.41, 8.9, 3.21], [6.29, 1.29, 6.02], [3.84, 0.49, 1.08], [5.38, 9.72, 3.03], [2.93, 3.42, 7.86], [6.83, 7.59, 0.47], [4.67, 5.73, 2.89], [9.54, 5.25, 4.7], [0.06, 7.72, 10.42], [4.17, 3.78, 4.58], [1.96, 9.54, 0.54], [2.57, 4.33, 2.64], [10.37, 1.18, 6.06], [9.45, 4.38, 2.27]], "Si": [[7.11, 6.04, 10.66], [7.08, 1.93, 4.72], [1.16, 8.1, 0.73], [3.08, 1.92, 0.67], [1.82, 7.53, 7.62], [6.35, 8.7, 10.05], [9.49, 0.34, 4.92], [5.46, 6.44, 8.37], [10.51, 4.75, 3.53], [8.52, 4.5, 5.71], [5.89, 3.3, 0.06], [2.51, 4.83, 8.6], [8.63, 8.43, 4.83], [9.73, 9.67, 2.54], [10.53, 5.24, 7.61], [3.49, 5.03, 3.84], [4.63, 8.27, 6.24], [2.21, 1.96, 8.22], [0.4, 1.48, 9.88], [0.49, 7.6, 3.56], [9.94, 2.23, 7.29]], "Y": [[3.38, 5.28, 0.69], [6.08, 3.98, 3.07], [6.02, 0.59, 1.74], [2.03, 10.54, 2.53], [1.61, 10.09, 5.94], [6.17, 7.58, 3.08], [9.89, 2.05, 2.3], [4.17, 1.65, 5.48], [9.81, 8.51, 8.85], [7.18, 10.5, 7.25], [3.42, 10.09, 9.8]]}}, "density": {"method": "The volume that VASP's r²SCAN+rVV10 gave after the learned potential's quench.", "known_error": "It was 4% from the measured density (root mean square) in 45 oxide glasses and dense films.", "g_per_cm3": 3.37}, "thermal_conductivity": {"method": "Calculated by the harmonic theory of Allen and Feldman, in r²SCAN+rVV10 without spin, by our plane-wave PAW DFT code. That relaxed the cell's atoms again at its volume, to 0.003 eV/Å, and found its force constants by perturbation theory, at 500 eV and Γ. They were interpolated to 4×4×4 wavevectors, with the long-ranged forces of the Born charges. A mode's diffusivity sums its couplings to the others by the heat flux, and we gave that sum's delta function a Gaussian's standard deviation of 1.6 meV, which is four spacings of the lower half of the modes. The modes have Bose–Einstein statistics, and the structure is frozen at every temperature. Anharmonicity, the long free paths of sound waves, any electrons' heat and a film's interfaces are left out.", "known_error": "It usually reads low, and it failed its check on films. For about 55 bulk oxide glasses at room temperature, it gave a median 0.8 of the measured value, and 0.65 to 1.1 for eight in ten. About a quarter of those were measured as diffusivities, which we multiplied by our own heat capacities. For 19 oxide and nitride films the median was 0.8 too, but that range was 0.5 to 1.6, and it predicted the changes between one laboratory's films no better than assuming none. In–Zn and In–Ga–Zn oxides read 0.45 to 0.75, and no oxide of Hf or Zr could be checked. Other temperatures are nearly unchecked, and the cold values can be much lower still, as Si₃N₄'s was at 100 K.", "at_300_k_w_per_m_k": 0.785, "along_x_y_and_z_at_300_k_w_per_m_k": [0.797, 0.794, 0.763], "by_temperature_w_per_m_k": {"100 K": 0.378, "150 K": 0.533, "200 K": 0.644, "250 K": 0.725, "300 K": 0.785, "400 K": 0.866, "500 K": 0.916, "600 K": 0.948}}, "dielectric_response": {"method": "Perturbation theory in r²SCAN+rVV10 by our DFT code, on a shifted 2×2×2 mesh, with the ions' part from the harmonic modes at Γ. One soft mode can dominate that part in a cell.", "known_error": "These weren't themselves checked against measurements. In 356 oxide cells both constants were a median 2% above those of a method in VASP, whose static constant erred by about 25% against measured oxides. That one was 1.6 to 1.8 times too high for five of nine films with much La or Zr, and only 0.4 to 0.6 of the four highest measured constants, those of Nb₂O₅, SrTa₂O₆, LaLuO₃ and a bismuth borate.", "electronic_dielectric_constant": 3.49, "static_dielectric_constant": 16.3, "mean_born_charges_e": {"B": 1.95, "N": -2.31, "O": -2.02, "Si": 3.23, "Y": 3.63}}, "notes_on_the_results": {"caution": ["In this cell, as last relaxed in r²SCAN+rVV10 by our DFT code, boron has only two neighbours within 2 Å at 2 of 9 sites. The learned potential's fast quench often leaves such atoms, which a real glass needn't have. In r²SCAN+rVV10, cells with them typically have a harmonic mode at 1,800 to 2,100 cm⁻¹, which cells without them lack."]}, "run_times": ["r²SCAN+rVV10 relaxation, perturbation theory with a field and Allen–Feldman sums in our DFT code (99 atoms): 425 s on 16 vCPUs (AMD EPYC)."]}